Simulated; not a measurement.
{"step": "MoOF4* → MoOF3* + F*", "covered_by": "Zn*, 16 in the cell, or 14.3 a nm²", "face": "Mo(110)", "about": "Part of a network of reactions for the thermal atomic layer deposition of Mo on itself. The slab was cut from the crystal at rev-vdW-DF2's lattice (a = 3.149 Å), and is 6.7 Å thick, with its lowest 50% of atoms held. In rev-vdW-DF2's tests of this slab with Cl, CO and an adatom, a finer k-mesh than the energies' moved an energy of adsorption by up to 0.03 eV (1.5%), a wider cell (where the site was the same) by 0.02 eV (0.8%), and more held layers by 0.02 eV (0.9%), where the percentages are of those energies' mean size. ", "method": "Plane-wave PAW DFT in our DFT code. rev-vdW-DF2 made the structures and vibrations, from starts that learned potentials proposed, and r²SCAN+rVV10, optB88-vdW and RPBE are single points on those structures. optB88-vdW is close kin to rev-vdW-DF2, so their agreement shows little. RPBE has no dispersion, so it binds large fragments too weakly, to the slab and to each other. A star marks what is adsorbed. Energies are electronic, with no zero-point energy unless they say so. PET-MAD ran with D3 dispersion. The slab is Mo64, with its lowest 32 atoms held, in a cell of 1.12 nm² by 27.5 Å, with a dipole correction. Its k-mesh is 2×2 shifted for structures and 3×3 for energies, which are extrapolated from a Gaussian smearing of 0.2 eV. Each energy had a search for lower electronic states. rev-vdW-DF2's also tested for a magnet, and the other methods have spin only where it found one. In a bond or a structure the slab's atoms are marked (s) and the layer's (l), and z is from the slab's highest atom under the layer alone. Atoms count as bonded within 1.22 times the sum of their covalent radii plus 0.1 Å, and hollows of different stacking aren't told apart. Wavenumbers are with the slab held still, so by the reduced mass the stretch of a bond to one of its atoms is too low, by up to about half where that atom is much the lighter. The layer is held still too, so the stretch of a heavy atom's bond to one of its light atoms can be several times too low. The layer serves as the surface. Its atoms stay near their places in the lowest arrangement found in which all touch the slab, and none of the slab's moves by over about 1.8 Å. Each energy is taken against that layer alone. Whatever the equation names is added to the whole layer. Whether such a layer would form, or last at a process's temperature, isn't tested here. Each reactant and product is at its lowest found, in a cell of its own with the whole layer. But MoOF4* was sought by landing the free molecule, so a lower form may lie behind a barrier. A path may pass through such a form, and the values still count from the given one.", "the_layer_alone_in_rev-vdW-DF2": {"copies_by_their_bonds": {"Zn to 4 Mo": 16}, "contacts_of_bonding_length_between_copies": {"Zn–Zn": 32}}, "search": "The learned potential PET-MAD began 18 scans and 40 guesses with the bonds half made, and refined the lowest. DFT tried 3 of its lowest paths, and a lower one may exist. Moves between sites are taken to be faster than the step.", "known_errors": ["Against 15 barriers of small molecules on Ru, Rh, Ir and NiAl, derived from measurements (three are those of functionals that match molecular beams, one of them RPBE), the mean absolute error was 0.41 eV (46% of the mean size) in rev-vdW-DF2, 0.50 (55%) in r²SCAN+rVV10, 0.35 (39%) in optB88-vdW and 0.16 (18%) in RPBE. On average rev-vdW-DF2 put the 7 from the gas 0.56 eV (77%) too low, the 5 splittings on the surface 0.29 eV (31%) too low and the 3 recombinations 0.28 eV (22%) too high. In rev-vdW-DF2, 29 differences between them of over 0.2 eV (0.87 on average) were 58% off, and 86% had the right sign. So rev-vdW-DF2 missed our pass mark (0.2 eV and 25%, with differences under 50% off and 85% right in sign). RPBE met it. Trends between faces are barely tested. No measured case had a halogen, a precursor or a large ligand, or was on Mo or a silicide.", "In all 26 whole reactions that were checked against tabulated enthalpies (of metal halides, carbonyls and RuO₄), all four methods put the way from the gaseous precursor to the film too far uphill, by a mean 1.6 to 1.9 eV a molecule (47% to 57% of the mean size). Their spread doesn't show this error, and how it's shared among the steps is unknown.", "That check is of clean faces. Among spectators only two values were checked, water's binding among O on Ru and CO's barrier to burning among O on Rh (with 0.44 of a layer, against the measured 0.5), and the mean absolute error was 0.18 eV (20% of the mean size) in rev-vdW-DF2, 0.33 (37%) in r²SCAN+rVV10, 0.18 (21%) in optB88-vdW and 0.27 (30%) in RPBE. These are too few for a pass.", "A lower arrangement may exist. A fragment that is no step's reactant has seldom had such a start.", "Of 161 random states and tops on covered faces, a search twice as long from another seed found one lower by over 0.1 eV for 29 (18%), by 1.12 eV at most, and only a higher one for 25. It found one for 1 of the 2 that had none.", "In 14 random cases with no spin in the narrower cells, VASP's r²SCAN+rVV10 gave the saddles' heights over their two ends within 0.008 eV of this program's on average (1.0% of their mean size), and 0.04 eV at worst."], "outcome": "The top is a saddle that was converged on DFT's forces, with a negative curvature along its mode. DFT relaxations from its two sides gave the structures before and after it. Those could stop at 0.05 eV/Å, so either may be a shelf and no true minimum. It's the highest point of a path of several stages, not all of which DFT followed.", "top_above_the_reactants_eV": {"covered": {"rev-vdW-DF2": 0.69, "r²SCAN+rVV10": 0.89, "optB88-vdW": 0.67, "RPBE": 0.64, "range": "0.25 eV, 35% of their mean size (0.22 eV without RPBE)"}, "clean": {"rev-vdW-DF2": 0.18, "r²SCAN+rVV10": 0.09, "optB88-vdW": 0.17, "RPBE": 0.37}}, "top_above_the_free_molecule_eV": {"covered": {"rev-vdW-DF2": -0.52, "r²SCAN+rVV10": -1.06, "optB88-vdW": -0.73, "RPBE": 0.33, "range": "1.39 eV, 211% of their mean size (0.54 eV without RPBE)", "signs": "differ, but only by RPBE's"}, "clean": {"rev-vdW-DF2": -3.43, "r²SCAN+rVV10": -4.1, "optB88-vdW": -3.53, "RPBE": -1.64}}, "rise_of_the_top_from_the_clean_face_eV": {"rev-vdW-DF2": 2.91, "r²SCAN+rVV10": 3.04, "optB88-vdW": 2.81, "RPBE": 1.97, "range": "1.07 eV, 40% of their mean size (0.23 eV without RPBE)", "signs": "agree"}, "rates": {"about": "By transition-state theory, at kT/h over the highest in free energy of the top and the two sides, with no tunnelling, diffusion or count of equivalent paths. Where two fragments meet, a constant is per site, and is to be multiplied by both coverages. The adsorbate's atoms vibrate harmonically on a rigid slab, with imaginary modes and those under 50 cm⁻¹ raised to that, which understates the entropy of what is loosely bound. They leave out the layer's own vibrations and the entropy of its arrangements. The products apart have no energy here, so no rise to them is counted.", "°C": [200, 300, 400], "forward": {"rev-vdW-DF2_zero_point_change_to_the_top_eV": -0.03, "rev-vdW-DF2_prefactor_over_the_top_at_300_°C_per_s": "6.1e+12", "log10_rate_constant_per_s": {"rev-vdW-DF2": [5.7, 7.0, 7.9], "r²SCAN+rVV10": [3.5, 5.2, 6.3], "optB88-vdW": [5.8, 7.1, 8.0], "RPBE": [6.3, 7.4, 8.2], "range": [2.8, 2.2, 1.9], "range_without_RPBE": [2.3, 1.9, 1.7]}}, "from_the_gas": {"about": "Of an ideal gas that is trapped at every collision, and then either leaves or takes this step, on 15 sites a nm².", "collisions_per_site_and_s_at_10_Pa": [5900.0, 5400.0, 4900.0], "log10_chance_per_collision": {"rev-vdW-DF2": [0.0, 0.0, -0.1], "r²SCAN+rVV10": [0.0, 0.0, 0.0], "optB88-vdW": [0.0, 0.0, 0.0], "RPBE": [-7.2, -6.4, -5.9], "range": [7.2, 6.4, 5.9], "range_without_RPBE": [0.0, 0.0, 0.1]}}}, "in_rev-vdW-DF2": {"apart": {"MoOF4*": "F to 1 Zn (×4)"}, "along_the_path": {"before": {"eV_against_the_top_on_the_structures_mesh": -0.22, "parting_Mo1–F4_Å": 2.14, "bonded": "Mo to 1 Zn; F to 1 Zn (×2)"}, "top": {"eV_against_the_top_on_the_structures_mesh": 0.0, "parting_Mo1–F4_Å": 3.21, "bonded": "Mo to 1 Zn; F to 2 Zn; F to 1 Zn"}, "after": {"eV_against_the_top_on_the_structures_mesh": -0.29, "parting_Mo1–F4_Å": 4.11, "bonded": "Mo to 3 Zn; F to 1 Zn (×2); F to 2 Zn; O to 1 Zn"}}, "at_the_top": {"bonds_to_the_slab_Å": {"Mo1–Zn(l)": [2.65], "F4–Zn(l)": [2.02, 2.04], "F5–Zn(l)": [2.05]}, "own_bonds_Å": {"Mo1–F2": 1.87, "Mo1–F3": 1.9, "Mo1–F5": 2.04, "Mo1–O6": 1.69}, "bader_charge_e": -1.32, "bader_charges_e": {"Mo1": 2.17, "F2": -0.58, "F3": -0.64, "F4": -0.74, "F5": -0.72, "O6": -0.81}, "work_function_eV": {"the_layer_alone": 4.59, "with_it": 5.58}, "moment_of_the_cell_μB": 0.71, "wavenumbers_cm-1": "23i 28 52 76 87 96 99 160 198 206 231 239 307 327 387 584 643 950", "structure_Å": "Mo1 0.00 0.00 4.73; F2 1.25 0.10 6.11; F3 -0.50 1.81 5.01; F4 2.52 1.69 3.68; F5 1.14 -1.62 4.21; O6 -1.47 -0.84 4.83; Zn(l) 0.25 0.50 2.14; Zn(l) 3.09 0.42 2.21; Zn(l) 2.21 3.10 2.24; Zn(l) 1.28 -2.13 2.22"}}, "notes": ["MoOF4* is bound differently on the clean face (Mo to 4 Mo; F to 1 Mo (×3); O to 3 Mo), so the two faces' values are of unlike states.", "MoOF4* is taken as it lands from the gas, with no full bond from its Mo to the slab. A form with one may be much lower, and may be the one in which it lands on another face."], "doubts": ["Some of these results are doubtful; see the notes after them."], "notes_on_the_results": {"doubts": ["On PET-MAD 55 of 112 starts of MoOF4* on the clean face broke up, so it may split as it lands. Its state is only the lowest that stayed whole."]}, "run_times": ["a search for a fragment's layers with the learned potential PET-MAD (89 atoms): 1,170 s on 16 vCPUs (AMD EPYC).", "anneals by molecular dynamics, and relaxations with a learned potential, and not DFT (80 atoms): 114 s on one shared H100.", "relaxations with a learned potential, and not DFT (80 atoms): 1 s on one shared H100.", "rev-vdW-DF2 relaxation of a slab in our DFT code (80 atoms): 41 s on 16 vCPUs (AMD EPYC).", "rev-vdW-DF2 single point on a slab in our DFT code, with a search for lower electronic states, 4 runs (80 to 86 atoms): 30 to 873 s each on 16 vCPUs (AMD EPYC, Intel Xeon).", "a search for a fragment's poses with the learned potential PET-MAD (86 atoms): 513 s on 16 vCPUs (AMD EPYC).", "a search for a step's saddles with the learned potential PET-MAD (86 atoms): 1,640 s on 16 vCPUs (AMD EPYC).", "rev-vdW-DF2 search for a saddle and its ends in our DFT code, with the learned potential PET-MAD choosing the steps (86 atoms): 4,692 s on 16 vCPUs (AMD EPYC).", "r²SCAN+rVV10 single point on a slab in our DFT code, with a search for lower electronic states, 2 runs (80 to 86 atoms): 274 to 868 s each on 16 vCPUs (AMD EPYC, Intel Xeon).", "optB88-vdW single point on a slab in our DFT code, with a search for lower electronic states, 2 runs (80 to 86 atoms): 66 to 877 s each on 16 vCPUs (AMD EPYC, Intel Xeon).", "RPBE single point on a slab in our DFT code, with a search for lower electronic states, 2 runs (80 to 86 atoms): 69 to 342 s each on 16 vCPUs (AMD EPYC).", "rev-vdW-DF2 force constants of an adsorbate by finite differences in our DFT code (86 atoms): 1,930 s on 16 vCPUs (Intel Xeon)."]}